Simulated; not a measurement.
{"step": "cyclo[C(CH3)(SiH3)CHCHCHCH]* → cyclo[C(CH3)(SiH2)CHCHCHCH]* + H*", "face": "ScSi(010)", "about": "Part of a network of reactions for the thermal atomic layer deposition of ScSi on itself. The slab was cut from the crystal at rev-vdW-DF2's lattice (a = 3.975, b = 9.870, c = 3.658 Å), and is 7.6 Å thick, with its lowest 50% of atoms held and Sc and Si outermost. In rev-vdW-DF2 it had the lowest surface energy of 26 endings of 9 low-index faces that aren't polar, each in its smallest cell, at chemical potentials midway between those of the film's equilibria with its two neighbouring solids. In rev-vdW-DF2's tests of this slab with Cl, CO and an adatom, a finer k-mesh than the energies' moved an energy of adsorption by up to 0.01 eV (0.6%), a wider cell (where the site was the same) by 0.007 eV (0.3%), and more held layers by 0.02 eV (1.1%), where the percentages are of those energies' mean size. Its low work function can bring the program's warning of density in the vacuum, but 7.5 Å more vacuum moved the energies of HN(CH₃)₂, CH₃ and Br by at most 0.001 eV (0.1% of their binding).", "method": "Plane-wave PAW DFT in our DFT code. rev-vdW-DF2 made the structures and vibrations, from starts that learned potentials proposed, and r²SCAN+rVV10, optB88-vdW and RPBE are single points on those structures. optB88-vdW is close kin to rev-vdW-DF2, so their agreement shows little, and RPBE has no dispersion, so it binds large fragments too weakly. A star marks what is adsorbed. Each fragment is alone in its cell on a clean face, where a film that grows is crowded and rough. Energies are electronic, with no zero-point energy unless they say so. The slab is Sc32Si32, with its lowest 32 atoms held, in a cell of 1.16 nm² by 25 Å, with a dipole correction. Its k-mesh is 2×2 shifted for structures and 3×3 for energies, which are extrapolated from a Gaussian smearing of 0.2 eV. Each energy had a search for lower electronic states. rev-vdW-DF2's also tested for a magnet, and the other methods have spin only where it found one. Wavenumbers are with the slab held still, so by the reduced mass the stretch of a bond to one of its atoms is too low, by up to about half where that atom is much the lighter. Reactants and products are each at their lowest found, and apart, from runs that aren't among those timed here. For a metal complex that any cycle doses, a whole silane, H2, O2, O3 and N2O, that is only among the forms in which it lands from the gas. Free molecules and solids were relaxed in rev-vdW-DF2 too, in cells and meshes of their own, and each method has one cutoff for them and the slab. Atoms count as bonded within 1.22 times the sum of their covalent radii plus 0.1 Å, and hollows of different stacking aren't told apart.", "search": "The learned potential PET-MAD began 18 scans and 40 guesses with the bonds half made, and refined the lowest, which it also tried at 24 other places. Another learned potential climbed from 32 copies of the lowest tops. DFT tried 4 of the lowest paths, and a lower one may exist. Moves between sites and conformers are taken to be faster than the step. One calculator jumped between all these structures, which is the likely cause of any warning on its trajectory's energy.", "known_errors": ["Against 15 barriers of small molecules on Ru, Rh, Ir and NiAl, derived from measurements (three are those of functionals that match molecular beams, one of them RPBE), the mean absolute error was 0.41 eV (46% of the mean size) in rev-vdW-DF2, 0.50 (55%) in r²SCAN+rVV10, 0.35 (39%) in optB88-vdW and 0.16 (18%) in RPBE. On average rev-vdW-DF2 put the 7 from the gas 0.56 eV (77%) too low, the 5 splittings on the surface 0.29 eV (31%) too low and the 3 recombinations 0.28 eV (22%) too high. In rev-vdW-DF2, 29 differences between them of over 0.2 eV (0.87 on average) were 58% off, and 86% had the right sign. So rev-vdW-DF2 missed our pass mark (0.2 eV and 25%, with differences under 50% off and 85% right in sign). RPBE met it. Trends between faces are barely tested. No measured case had a halogen, a precursor or a large ligand, or was on Mo or a silicide.", "A random 162 steps were searched again on PET-MAD alone, about three times as hard and from another seed. In rev-vdW-DF2 its top was over 0.1 eV lower (about 14% of a typical barrier) in 24, and that much higher in 11. Only 10 of the lower ones were converged saddles that lead to the products, and those were at most 0.5 eV lower.", "As a test of the program alone, VASP made r²SCAN+rVV10 single points on the same structures for 1099 steps of smaller fragments without spin. Its barriers differed from our DFT code's by a mean 0.004 eV (0.6% of their mean size), and by at most 0.03."], "outcome": "The top is a saddle that was converged on DFT's forces, with a negative curvature along its mode. DFT relaxations from its two sides gave the structures before and after it. Those could stop at 0.05 eV/Å, so either may be a shelf and no true minimum.", "top_above_the_reactants_eV": {"rev-vdW-DF2": 0.32, "r²SCAN+rVV10": 0.37, "optB88-vdW": 0.29, "RPBE": 0.3, "range": "0.08 eV, 25% of their mean size (0.08 eV without RPBE)"}, "top_above_the_free_molecule_eV": {"rev-vdW-DF2": -1.78, "r²SCAN+rVV10": -1.85, "optB88-vdW": -1.89, "RPBE": -0.44, "range": "1.45 eV, 97% of their mean size (0.11 eV without RPBE)", "signs": "agree"}, "reaction_energy_eV": {"rev-vdW-DF2": -0.12, "r²SCAN+rVV10": -0.11, "optB88-vdW": -0.16, "RPBE": -0.2, "range": "0.09 eV, 61% of their mean size (0.05 eV without RPBE)", "signs": "agree"}, "rates": {"about": "By transition-state theory, at kT/h over the highest in free energy of the top and the two sides, with no tunnelling, diffusion or count of equivalent paths. Where two fragments meet, a constant is per site, and is to be multiplied by both coverages. The adsorbate's atoms vibrate harmonically on a rigid slab, with imaginary modes and those under 50 cm⁻¹ raised to that, which understates the entropy of what is loosely bound.", "°C": [200, 300, 400], "forward": {"rev-vdW-DF2_zero_point_change_to_the_top_eV": -0.07, "rev-vdW-DF2_prefactor_over_the_top_at_300_°C_per_s": "1.6e+13", "log10_rate_constant_per_s": {"rev-vdW-DF2": [10.5, 11.0, 11.4], "r²SCAN+rVV10": [10.0, 10.6, 11.1], "optB88-vdW": [10.8, 11.3, 11.6], "RPBE": [10.7, 11.2, 11.6], "range": [0.8, 0.7, 0.5], "range_without_RPBE": [0.8, 0.7, 0.5]}}, "backward": {"rev-vdW-DF2_zero_point_change_to_the_top_eV": -0.04, "rev-vdW-DF2_prefactor_over_the_top_at_300_°C_per_s": "7.9e+12", "log10_rate_constant_per_s": {"rev-vdW-DF2": [8.5, 9.3, 9.9], "r²SCAN+rVV10": [8.2, 9.0, 9.6], "optB88-vdW": [8.4, 9.2, 9.8], "RPBE": [7.9, 8.8, 9.4], "range": [0.6, 0.5, 0.5], "range_without_RPBE": [0.3, 0.3, 0.3]}}, "from_the_gas": {"about": "Of an ideal gas that is trapped at every collision, and then either leaves or takes this step, on 15 sites a nm².", "collisions_per_site_and_s_at_10_Pa": [7700.0, 7000.0, 6400.0], "log10_chance_per_collision": {"rev-vdW-DF2": [0.0, 0.0, 0.0], "r²SCAN+rVV10": [0.0, 0.0, 0.0], "optB88-vdW": [0.0, 0.0, 0.0], "RPBE": [-0.2, -0.7, -1.2], "range": [0.2, 0.7, 1.2], "range_without_RPBE": [0.0, 0.0, 0.0]}}}, "in_rev-vdW-DF2": {"apart": {"cyclo[C(CH3)(SiH3)CHCHCHCH]*": "Si to 2 Sc; H to 1 Sc (×2); C to 1 Sc (×2)", "cyclo[C(CH3)(SiH2)CHCHCHCH]*": "Si to 2 Sc; H to 1 Sc; C to 1 Sc (×2)", "H*": "H to 2 Sc"}, "along_the_path": {"before": {"eV_against_the_top_on_the_structures_mesh": -0.33, "parting_Si6–H8_Å": 1.71, "bonded": "Si to 2 Sc; H to 1 Sc (×2); C to 1 Sc (×2)"}, "top": {"eV_against_the_top_on_the_structures_mesh": 0.0, "parting_Si6–H8_Å": 2.67, "bonded": "Si to 2 Sc; H to 1 Sc (×2); C to 1 Sc (×2)"}, "after": {"eV_against_the_top_on_the_structures_mesh": -0.34, "parting_Si6–H8_Å": 3.62, "bonded": "Si to 2 Sc; H to 1 Sc; H to 2 Sc; C to 1 Sc (×2)"}}, "at_the_top": {"bonds_to_the_slab_Å": {"Si6–Sc(s)": [2.73, 2.86], "H7–Sc(s)": [2.07], "H8–Sc(s)": [1.95], "C12–Sc(s)": [2.58], "C14–Sc(s)": [2.66]}, "own_bonds_Å": {"C1–C5": 1.56, "C5–Si6": 1.99, "Si6–H7": 1.6, "Si6–H9": 1.51, "C5–C10": 1.5, "C10–C12": 1.37, "C12–C14": 1.46, "C5–C16": 1.5, "C14–C16": 1.37}, "bader_charge_e": -1.35, "bader_charges_e": {"C1": 0.04, "C5": -0.49, "Si6": 1.41, "C10": -0.1, "C12": -0.17, "C14": -0.17, "C16": -0.08}, "work_function_eV": {"clean": 2.93, "with_it": 3.33}, "d_band_centre_of_the_bonded_atoms_when_clean_eV": 1.38, "largest_move_of_a_slab_atom_Å": 0.13, "wavenumbers_cm-1": "426i 64 68 80 107 141 179 204 249 290 297 329 387 442 500 546 578 709 715 730 777 797 811 850 870 871 947 979 997 1040 1046 1098 1108 1164 1180 1250 1335 1356 1421 1435 1442 1480 1637 2025 2928 3001 3002 3023 3026 3103 3108", "structure_Å": "C1 0.00 0.00 4.68; H2 0.70 -0.62 5.26; H3 0.19 1.06 4.91; H4 -1.03 -0.23 5.00; C5 0.17 -0.26 3.15; Si6 -1.13 0.92 2.24; H7 -2.30 -0.16 2.14; H8 0.55 2.94 1.81; H9 -1.77 1.66 3.40; C10 1.60 -0.05 2.78; H11 2.10 0.92 2.89; C12 2.19 -1.25 2.46; H13 3.26 -1.44 2.31; C14 1.17 -2.30 2.52; H15 1.38 -3.37 2.42; C16 -0.02 -1.72 2.88; H17 -0.95 -2.25 3.09; Sc(s) -0.18 2.35 0.11; Sc(s) -2.60 -0.28 0.09; Sc(s) 2.72 -0.38 0.08; Sc(s) 0.28 -2.97 0.10"}}, "doubts": ["Some of these results are doubtful; see the notes after them."], "notes_on_the_results": {"doubts": ["On PET-MAD the molecule broke as it landed in 13 of 112 tries, so it probably also has a faster way to split than this one."]}, "run_times": ["a search for a fragment's poses with the learned potential PET-MAD (81 atoms): 1,088 s on 16 vCPUs (Intel Xeon).", "a search for a step's saddles with the learned potential PET-MAD (81 atoms): 881 s on 16 vCPUs (Intel Xeon).", "rev-vdW-DF2 search for a saddle and its ends in our DFT code, with the learned potential PET-MAD choosing the steps, 2 runs (81 atoms): 249 to 1,086 s each on 16 vCPUs (AMD EPYC).", "rev-vdW-DF2 relaxation of a slab in our DFT code (64 atoms): 66 s on 16 vCPUs (Intel Xeon).", "rev-vdW-DF2 single point on a slab in our DFT code, with a search for lower electronic states, 3 runs (64 to 81 atoms): 26 to 242 s each on 16 vCPUs (AMD EPYC, Intel Xeon).", "r²SCAN+rVV10 single point on a slab in our DFT code, with a search for lower electronic states, 2 runs (64 to 81 atoms): 99 to 168 s each on 16 vCPUs (AMD EPYC, Intel Xeon).", "optB88-vdW single point on a slab in our DFT code, with a search for lower electronic states, 2 runs (64 to 81 atoms): 34 to 45 s each on 16 vCPUs (AMD EPYC).", "RPBE single point on a slab in our DFT code, with a search for lower electronic states, 2 runs (64 to 81 atoms): 46 to 48 s each on 16 vCPUs (AMD EPYC, Intel Xeon).", "searches for saddles and their ends with a learned potential, and not DFT (81 atoms): 25 s on one shared H100.", "rev-vdW-DF2 force constants of an adsorbate by finite differences in our DFT code, 3 runs (81 atoms): 277 to 646 s each on 16 vCPUs (AMD EPYC, Intel Xeon)."]}